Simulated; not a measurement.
{"formula": "C14H20N6O8S2Zn", "space_group": "P-1", "property": "spin–orbit splittings at the band edges", "method": {"name": "r²SCAN with spin–orbit coupling", "program": "dft", "known_error": "In our tests on 11 semiconductors with no atom heavier than tellurium, r²SCAN's split-off energies were typically 5% under the measured ones (in Carrier and Wei, arXiv:cond-mat/0403409), while its gaps are usually too narrow, and its spin splittings have had only one test against measurement (Sakano et al., arXiv:1205.3005)."}, "notes": ["The bands, and so the gap, were made self-consistent with spin–orbit coupling, with no atom moved.", "The crystal has an inversion, which with time reversal keeps every level twofold, so no band's spins are split.", "Coordinates of k are in the reciprocal axes of the conventional cell.", "The remaining notes are on the crystal's structure and ground state.", "In a crystal of molecules, the gap in r²SCAN+rVV10 was typically 35 to 45% narrower than by G₀W₀ in our tests."], "values": {"r²SCAN_gap_without_the_coupling_eV": 2.15, "r²SCAN_gap_with_the_coupling_eV": 2.15, "valence_top_at": "zone-boundary point k = (0, 0.5, −0.5)", "conduction_bottom_at": "zone-boundary point k = (0, 0, 0.5)", "valence_spin_splitting_meV": 0, "valence_spin_splitting_coefficient_α_eV_Å": 0, "conduction_spin_splitting_meV": 0, "conduction_spin_splitting_coefficient_α_eV_Å": 0}, "structure": {"cell": {"a": 6.86, "b": 7.83, "c": 9.516, "alpha": 92.02, "beta": 90.33, "gamma": 104.99}, "sites": [["Zn", "1a", 0, 0, 0], ["C", "2i", 0.0849, 0.3423, 0.8532], ["C", "2i", 0.109, 0.1116, 0.7035], ["C", "2i", 0.1429, 0.4644, 0.7503], ["C", "2i", 0.169, 0.2236, 0.594], ["C", "2i", 0.1872, 0.4046, 0.6175], ["C", "2i", 0.251, 0.5274, 0.5071], ["C", "2i", 0.3363, 0.6159, 0.2983], ["O", "2i", 0.1926, 0.1826, 0.1417], ["O", "2i", 0.2376, 0.8798, 0.9459], ["O", "2i", 0.2776, 0.4656, 0.3761], ["O", "2i", 0.5032, 0.9239, 0.7328], ["N", "2i", 0.0679, 0.1693, 0.8315], ["N", "2i", 0.2889, 0.6992, 0.5138], ["N", "2i", 0.3422, 0.7564, 0.3815], ["H", "2i", 0.0515, 0.3837, 0.9579], ["H", "2i", 0.0923, 0.9704, 0.6903], ["H", "2i", 0.1526, 0.6029, 0.7739], ["H", "2i", 0.2028, 0.1718, 0.4925], ["H", "2i", 0.251, 0.3079, 0.1241], ["H", "2i", 0.2953, 0.8153, 0.0142], ["H", "2i", 0.3029, 0.1431, 0.186], ["H", "2i", 0.34, 0.9157, 0.8729], ["H", "2i", 0.4235, 0.8449, 0.6589], ["H", "2i", 0.4398, 0.9617, 0.3128], ["S", "2i", 0.3919, 0.6001, 0.1278]], "relaxed_in": "r²SCAN+rVV10", "starting_structure": "a measured one from the Crystallography Open Database"}, "ground_state": {"method": "r²SCAN+rVV10", "program": "dft", "energy_above_hull_meV_per_atom": 219, "magnetic_order": "none"}, "notes_on_the_results": {"notes": ["Without the coupling, neither edge is a threefold level that lies clear of the other bands, so no split-off energy is given.", "The remaining notes are on the crystal's structure and ground state.", "Its volume ends 6% smaller than in the measured structure from which it began. The calculation leaves out thermal and zero-point expansion."]}, "run_times": {"this_property": ["r²SCAN single point, 2 runs (51 atoms): 11 s (24 k-points) and 16 s (80 k-points) on 16 vCPUs (AMD EPYC).", "r²SCAN single point with band energies, 2 runs (51 atoms, 24 k-points): 12 s (bands at 45 k-points) and 38 s (bands at 106 k-points) on 16 vCPUs (AMD EPYC).", "r²SCAN+SOC single point with band energies (51 atoms, 24 k-points, with a search for the band edges over many further k-points): 17 s on 16 vCPUs (AMD EPYC).", "Together these used 25 vCPU-minutes."]}}